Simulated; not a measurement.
{"formula": "Ca3Ge2As4", "space_group": "P2_1/c", "property": "point defect", "of": {"defect": "Ge vacancy", "site": ["Ge", "4e", 0.2096, 0.6271, 0.0311]}, "method": {"name": "r²SCAN supercell at one k-point, searched from several starting structures in PBEsol, corrected for its size, and set against HSE06's band edges", "program": "VASP 6.6.1, with our DFT code for the band edges and the permittivity, and pydefect 0.10.1 for the correction"}, "notes": ["Two or more of the vacancy's holes can bond the anions around it in many ways, and the search began from few of those. In our tests on cations' vacancies a wider one lowered some states by over 1 eV, and changed the stable charges of 25 of 38, mostly by adding a positive one low in the gap. So at the charges that hold that many holes the energy may be too high, and a stable charge or a level may be missing or wrong."], "caution": "Some of these results are doubtful; see the notes after them.", "structure": {"cell": {"a": 7.311, "b": 17.932, "c": 7.271, "beta": 111.66}, "sites": [["Ca", "4e", 0.2176, 0.1833, 0.0127], ["Ca", "4e", 0.2556, 0.0583, 0.5115], ["Ca", "4e", 0.2627, 0.5616, 0.5022], ["Ge", "4e", 0.2096, 0.6271, 0.0311], ["Ge", "4e", 0.3185, 0.7409, 0.9205], ["As", "4e", 0.0027, 0.5595, 0.7453], ["As", "4e", 0.03, 0.6862, 0.2238], ["As", "4e", 0.4857, 0.1954, 0.7684], ["As", "4e", 0.4946, 0.0659, 0.2526]], "relaxed_in": "r²SCAN", "starting_structure": "a measured one from the Crystallography Open Database"}, "values": {"host_band_gap_eV": 1.22, "stable_charges": [2, 0, -3, -4], "further_charges_may_be_stable": true, "transition_levels": [{"charges": "+2/0", "above_valence_band_eV": 0.38, "below_conduction_band_eV": 0.84}, {"charges": "0/-3", "above_valence_band_eV": 0.88, "below_conduction_band_eV": 0.34}, {"charges": "-3/-4", "above_valence_band_eV": 1.08, "below_conduction_band_eV": 0.14}], "formation_energy_with_fermi_level_at_valence_band_top_eV": {"+2": 0.68, "0": 1.43, "-1": 2.83, "-2": 3.58, "-3": 4.06, "-4": 5.14}, "formation_energy_with_fermi_level_in_mid_gap_eV": 1.43, "growth_for_these_energies": {"favours_the_defect": "most", "chemical_potentials_from_elements_at_0_K_eV": {"Ge": -0.3}, "in_equilibrium_with": ["solid CaAs₃ from the Materials Project", "solid CaAs from the Materials Project"]}, "opposite_growth": {"chemical_potentials_from_elements_at_0_K_eV": {"Ge": 0.0}, "in_equilibrium_with": ["elemental Ge"], "adds_to_formation_energy_eV": 0.3}, "unpaired_electrons": {"+2": 0, "0": 0, "-3": 1, "-4": 0}, "capture_of_a_carrier": {"charge_before": -2, "captures": "electron", "zero_phonon_line_eV": 0.74, "relaxation_energy_eV": 0.22, "mean_phonon_energy_meV": 22, "huang_rhys_factor": 9.7, "classical_barrier_to_nonradiative_capture_eV": 0.32, "emission_peak_if_radiative_eV": 0.52, "emission_width_at_300_K_eV": 0.26}}, "ground_state": {"method": "r²SCAN", "program": "our DFT code", "energy_above_hull_meV_per_atom": 0, "magnetic_order": "none"}, "notes_on_the_results": {"notes": ["Charges from +2 to −4 were calculated, in a supercell of 108 atoms whose images lie 12.1 Å apart. There, at one mean-value k-point, away from Γ, VASP relaxed 26 defect structures with PBEsol, and then, with r²SCAN, the best at each charge that the defect held. A relaxation stops, often at its first step in the second functional, once it is predicted to gain under 4 meV more in the first or 8 meV in the second, and that gain is counted. One that runs out of steps may have up to 50 meV left. The size correction (after Kumagai and Oba) uses a static permittivity of 16.3 to 17.7 by axis. Of two sites it is on the one that is lowest at a charge of 0, by 1.51 eV in PBEsol. Its other charges were started only there, and on another site its levels may differ.", "Aligned by the mean electrostatic potential, HSE06's valence-band top lies 0.16 eV below r²SCAN's, and its conduction-band bottom 0.14 eV above r²SCAN's, whose gap is 0.92 eV with the supercell's settings. Unless it is said below, a deep level stays put while those edges move, so its depth changes by that edge's shift.", "The level (+2/0) is where those two charges cross, but the charge +1 may be stable between them, since its electron might trap itself in so polar a crystal, and no distortion that would trap it was calculated. The charge of 0 may not be stable at all, since the state at a charge of +1 may lie lower. The level (0/−3) takes more than one electron at once (negative U), and there the charge −1 lies 0.53 eV higher and −2 lies 0.40 eV higher.", "At a charge of 0, one As atom nearby moves 2.2 Å, into the empty site, and then has 2 As at 2.47 Å and 1 Ge at 2.51 Å. At a charge of +2, one As atom nearby moves 2.2 Å, into the empty site, and then has 2 As at 2.44 to 2.47 Å and 1 Ge at 2.48 Å. At a charge of −3, with one unpaired electron and 61% of the atoms' spin on one Ge and two As, one Ge atom nearby moves 1.9 Å, into the empty site (so that the vacancy is then on that atom's site), and then has 4 As at 2.51 to 3.01 Å. At a charge of −4, one Ge atom nearby moves 1.7 Å, to lie between two empty sites, and then has 3 As at 2.63 to 2.82 Å.", "At a charge of −2 the defect can capture an electron from the conduction-band bottom, which frees 0.74 eV. The atoms then move, by 2.6 amu^½ Å in mass-weighted distance, and give 0.22 eV to phonons, so the emission peaks at 0.52 eV. Of that relaxation, 0.06 eV is the correction for the cell's size, mostly for the ions' polarisation beyond it. The motion and its forces are only those within the cell. By the forces that set off that motion, the phonons' mean energy is 22 meV, and so the Huang–Rhys factor is 9.7. That makes the band 0.16 eV wide at half its height in the cold, and 0.26 eV at 300 K. The two states' parabolas cross 0.32 eV up, which is the classical barrier to capture without light. Any error in HSE06's gap passes into these energies. This capture is at the level (−2/−3), 0.48 eV above the valence-band top and 0.74 eV below the conduction-band bottom. That isn't among the levels above, since the state at a charge of −2 misses being stable by 0.40 eV where it comes nearest. In that state, with two unpaired electrons and 64% of the atoms' spin on four As and one Ge, one Ge atom nearby moves 1.9 Å, into the empty site (so that the vacancy is then on that atom's site), and then has 3 As at 2.50 to 2.69 Å. Stiff modes rule the phonons' mean energy, so the Huang–Rhys factor is a lower bound. In our tests in GaN, this method's emission peaks were 0.15 to 0.9 eV too low.", "That near the conduction-band bottom, and at so high a charge, (−3/−4) may not lie in the gap at all, given the error of the correction for the cell's size.", "These further numbers aren't settled. A state at a charge of +1 isn't counted, since a carrier might trap itself more deeply. If it is counted, then by r²SCAN's own states, at +2, +1, 0, −1, −2, −3 and −4, the metastable (+2/+1) lies 0.55 eV below the conduction-band bottom.", "The size correction reaches 1.5 eV, so the energy at a charge of −4 is less sure. The level (−3/−4) lies inside r²SCAN's own conduction band, and would leave the gap if it moved with that edge to HSE06's. Each charge's spin was chosen at a k-point that splits degenerate levels, and in PBEsol unless another came close there, so a higher one may be the true one. At a charge of 0 and +2 it has in effect become As on Ge's site beside a vacancy of As. No barrier to that change was calculated, so a plain vacancy may persist, with other levels. At a charge of −3 the vacancy has moved from the site that is named to a neighbouring one, which may be of another kind. Only the nearest neighbours are listed, so longer bonds may be left out.", "The remaining notes are on the crystal's structure and ground state.", "At its size, the gap in r²SCAN is typically 20 to 40% too narrow, by our tests, and can be under half the real one."], "on_the_method": {"known_error": "This sort of defect wasn't checked systematically, but donors' levels deeper than 0.1 eV were 0.4 eV from measured ones on average, and anion vacancies' 0.6 eV; formation energies were 0.5 eV off for Schottky and Frenkel pairs, nearly all in halides, and a like calculation of neutral oxygen vacancies was 0.8 eV off."}}, "run_times": {"this_property": ["Our DFT code, r²SCAN single point (36 atoms, 12 k-points): 30 s on 4 vCPUs (AMD EPYC).", "Our DFT code, HSE06 single point with band energies (36 atoms, 10 k-points, bands at 2 k-points): 5.3 min on 32 vCPUs (Intel Xeon).", "Our DFT code, r²SCAN single point with band energies (36 atoms, 24 k-points, bands at 4 k-points): 18 s on 16 vCPUs (AMD EPYC).", "Our DFT code, r²SCAN DFPT Γ-point phonons, permittivity and Born charges with their ground state (36 atoms, 24 k-points, 50-point k-mesh for the density and further k-points of its own for the field's response): 17 min on 16 vCPUs (Intel Xeon).", "pydefect, finite-size charge corrections, 30 runs: 2 to 6 s each on 4 vCPUs, summing to 96 s.", "Its runs, timed or not, include those on the perfect crystal, and any on an element, but not those behind its hull of competing phases."]}}